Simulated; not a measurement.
{"formula": "FeB12H12", "space_group": "P-1", "property": "electric field gradients and quadrupole couplings", "method": {"name": "r²SCAN+rVV10", "program": "dft", "known_error": "In our tests on 74 crystals, none a known magnet or with a U, 83 quadrupole couplings lay typically 10% from the measured ones, but small ones can be far off, and in four salts with nearly degenerate d orbitals Fe's Mössbauer splittings were mostly 1.6 to 3 times too large."}, "notes": ["The gradients are for atoms at rest. Vzz is the tensor's principal value of largest size. A coupling is the size of eQVzz/h, for the isotope's tabulated quadrupole moment Q (Stone, IAEA, INDC(NDS)-0833, 2021). A site's number counts its element's sites in the structure's order.", "The gradients are those of the magnetic state, whose order, uneven filling of the orbitals or slight distortion can give a site a gradient or an asymmetry that the structure's symmetry forbids. Where it makes a site's atoms differ, the largest is given. An NQR line leaves out the hyperfine field of that order, which would split it.", "Our tests had no ²H.", "The remaining notes are on the crystal's structure and ground state.", "Without a U, the gap in r²SCAN+rVV10 of a compound with moments on an open d shell can be several times too narrow.", "r²SCAN+rVV10 can choose the wrong magnetic order, or give one to a crystal that really has none."], "caution": "Some of these results are doubtful; see the notes after them.", "values": {"sites": {"Fe": {"Vzz_1e21_V_per_m2": 15.1, "asymmetry": 0.39}, "B1": {"Vzz_1e21_V_per_m2": -0.45, "asymmetry": 0.53, "Vzz_axis": "at 15° to the line to its nearest atom, an H", "isotope": "11B", "quadrupole_coupling_size_MHz": 0.445, "highest_NQR_line_MHz": 0.233}, "B2": {"Vzz_1e21_V_per_m2": -0.43, "asymmetry": 0.77, "Vzz_axis": "at 17° to the line to its nearest atom, an H", "isotope": "11B", "quadrupole_coupling_size_MHz": 0.424, "highest_NQR_line_MHz": 0.232}, "B3": {"Vzz_1e21_V_per_m2": -1.25, "asymmetry": 0.06, "Vzz_axis": "towards a neighbouring H", "isotope": "11B", "quadrupole_coupling_size_MHz": 1.22, "highest_NQR_line_MHz": 0.612}, "B4": {"Vzz_1e21_V_per_m2": -1.29, "asymmetry": 0.06, "Vzz_axis": "towards a neighbouring H", "isotope": "11B", "quadrupole_coupling_size_MHz": 1.26, "highest_NQR_line_MHz": 0.632}, "B5": {"Vzz_1e21_V_per_m2": -0.41, "asymmetry": 0.59, "Vzz_axis": "at 18° to the line to its nearest atom, an H", "isotope": "11B", "quadrupole_coupling_size_MHz": 0.4, "highest_NQR_line_MHz": 0.211}, "B6": {"Vzz_1e21_V_per_m2": -1.25, "asymmetry": 0.1, "Vzz_axis": "along c (towards a neighbouring H)", "isotope": "11B", "quadrupole_coupling_size_MHz": 1.23, "highest_NQR_line_MHz": 0.616}, "B7": {"Vzz_1e21_V_per_m2": -1.25, "asymmetry": 0.09, "Vzz_axis": "along c (towards a neighbouring H)", "isotope": "11B", "quadrupole_coupling_size_MHz": 1.23, "highest_NQR_line_MHz": 0.613}, "B8": {"Vzz_1e21_V_per_m2": -0.41, "asymmetry": 0.61, "Vzz_axis": "at 18° to the line to its nearest atom, an H", "isotope": "11B", "quadrupole_coupling_size_MHz": 0.4, "highest_NQR_line_MHz": 0.212}, "B9": {"Vzz_1e21_V_per_m2": -0.43, "asymmetry": 0.84, "Vzz_axis": "at 17° to the line to its nearest atom, an H", "isotope": "11B", "quadrupole_coupling_size_MHz": 0.418, "highest_NQR_line_MHz": 0.232}, "B10": {"Vzz_1e21_V_per_m2": -0.45, "asymmetry": 0.59, "Vzz_axis": "at 15° to the line to its nearest atom, an H", "isotope": "11B", "quadrupole_coupling_size_MHz": 0.44, "highest_NQR_line_MHz": 0.233}, "B11": {"Vzz_1e21_V_per_m2": -1.26, "asymmetry": 0.06, "Vzz_axis": "towards a neighbouring H", "isotope": "11B", "quadrupole_coupling_size_MHz": 1.24, "highest_NQR_line_MHz": 0.619}, "B12": {"Vzz_1e21_V_per_m2": -1.26, "asymmetry": 0.04, "Vzz_axis": "towards a neighbouring H", "isotope": "11B", "quadrupole_coupling_size_MHz": 1.24, "highest_NQR_line_MHz": 0.619}, "H1": {"Vzz_1e21_V_per_m2": 1.68, "asymmetry": 0.21, "isotope": "2H", "quadrupole_coupling_size_MHz": 0.116, "highest_NQR_line_MHz": 0.093}, "H2": {"Vzz_1e21_V_per_m2": 1.69, "asymmetry": 0.19, "isotope": "2H", "quadrupole_coupling_size_MHz": 0.117, "highest_NQR_line_MHz": 0.093}, "H3": {"Vzz_1e21_V_per_m2": 1.65, "asymmetry": 0.21, "isotope": "2H", "quadrupole_coupling_size_MHz": 0.114, "highest_NQR_line_MHz": 0.092}, "H4": {"Vzz_1e21_V_per_m2": 2.05, "asymmetry": 0.01, "isotope": "2H", "quadrupole_coupling_size_MHz": 0.142, "highest_NQR_line_MHz": 0.107}, "H5": {"Vzz_1e21_V_per_m2": 2.06, "asymmetry": 0.01, "isotope": "2H", "quadrupole_coupling_size_MHz": 0.142, "highest_NQR_line_MHz": 0.107}, "H6": {"Vzz_1e21_V_per_m2": 1.64, "asymmetry": 0.21, "isotope": "2H", "quadrupole_coupling_size_MHz": 0.113, "highest_NQR_line_MHz": 0.091}, "H7": {"Vzz_1e21_V_per_m2": 2.05, "asymmetry": 0.0, "isotope": "2H", "quadrupole_coupling_size_MHz": 0.142, "highest_NQR_line_MHz": 0.107}, "H8": {"Vzz_1e21_V_per_m2": 2.03, "asymmetry": 0.0, "isotope": "2H", "quadrupole_coupling_size_MHz": 0.14, "highest_NQR_line_MHz": 0.105}, "H9": {"Vzz_1e21_V_per_m2": 2.05, "asymmetry": 0.01, "isotope": "2H", "quadrupole_coupling_size_MHz": 0.141, "highest_NQR_line_MHz": 0.106}, "H10": {"Vzz_1e21_V_per_m2": 2.05, "asymmetry": 0.0, "isotope": "2H", "quadrupole_coupling_size_MHz": 0.142, "highest_NQR_line_MHz": 0.107}, "H11": {"Vzz_1e21_V_per_m2": 1.68, "asymmetry": 0.21, "isotope": "2H", "quadrupole_coupling_size_MHz": 0.116, "highest_NQR_line_MHz": 0.093}, "H12": {"Vzz_1e21_V_per_m2": 1.69, "asymmetry": 0.19, "isotope": "2H", "quadrupole_coupling_size_MHz": 0.117, "highest_NQR_line_MHz": 0.093}}}, "structure": {"cell": {"a": 6.499, "b": 6.666, "c": 11.423, "alpha": 80.45, "beta": 79.11, "gamma": 69.33}, "sites": [["Fe", "2i", 0.1876, 0.2028, 0.2374], ["B", "2i", 0.0372, 0.5694, 0.2021], ["B", "2i", 0.0402, 0.9331, 0.2958], ["B", "2i", 0.0542, 0.1486, 0.8189], ["B", "2i", 0.0564, 0.2866, 0.6695], ["B", "2i", 0.1849, 0.4806, 0.329], ["B", "2i", 0.1875, 0.6993, 0.0877], ["B", "2i", 0.1879, 0.7056, 0.3877], ["B", "2i", 0.1907, 0.9243, 0.1462], ["B", "2i", 0.3352, 0.472, 0.1796], ["B", "2i", 0.3382, 0.8355, 0.2733], ["B", "2i", 0.4297, 0.5533, 0.2943], ["B", "2i", 0.4316, 0.6919, 0.145], ["H", "2i", 0.0606, 0.8921, 0.6663], ["H", "2i", 0.0617, 0.5404, 0.8218], ["H", "2i", 0.1862, 0.3113, 0.3902], ["H", "2i", 0.1884, 0.6939, 0.9843], ["H", "2i", 0.1886, 0.7094, 0.4911], ["H", "2i", 0.1908, 0.093, 0.0845], ["H", "2i", 0.2206, 0.0425, 0.858], ["H", "2i", 0.224, 0.2818, 0.6052], ["H", "2i", 0.4009, 0.3121, 0.9192], ["H", "2i", 0.4046, 0.5533, 0.666], ["H", "2i", 0.4358, 0.297, 0.1417], ["H", "2i", 0.4371, 0.9455, 0.2969]], "relaxed_in": "r²SCAN+rVV10", "starting_structure": "a guess, made by putting other elements into another crystal's structure, and relaxing or resizing it with learned potentials"}, "ground_state": {"method": "r²SCAN+rVV10", "program": "dft", "energy_above_hull_meV_per_atom": 0, "magnetic_order": "antiferromagnetic"}, "notes_on_the_results": {"notes": ["By Löwdin's projections, B11's p orbital along the axis of Vzz holds 0.98 electrons, and the two across it 0.70 each on average; B12's p orbital along the axis of Vzz holds 0.98 electrons, and the two across it 0.70 each on average; B4's p orbital along the axis of Vzz holds 0.98 electrons, and the two across it 0.70 each on average. These counts move charge from anions to cations, so they compare only between sites with like neighbours, and to about 0.03 electron. In our tests such counts followed large changes of a gradient, but not always those of about 10%.", "Where the asymmetry is near 1, Vzz's sign and axis say little.", "The remaining notes are on the crystal's structure and ground state.", "The crystal's relaxation began in space group C2/c with 50 atoms in the primitive cell, and didn't keep that symmetry."]}, "run_times": {"this_property": ["r²SCAN+rVV10 single point with electric field gradients (100 atoms, 48 k-points, spin-polarised): 4.9 min on 16 vCPUs (AMD EPYC).", "r²SCAN+rVV10 single point (100 atoms, 48 k-points, spin-polarised): 4.4 min on 16 vCPUs (AMD EPYC).", "Together these used 2.5 vCPU-hours."]}}